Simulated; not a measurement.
{"material": "amorphous SiO₂/largely crystalline HfO₂ with an oxide layer of 75% Pr and 25% P", "family": "dipole layers between amorphous silica and largely crystalline hafnia", "design": {"dopant": "Pr", "codopant": "P", "share": 25}, "added_cations_1e14_per_cm2": {"P": 1.81, "Pr": 5.44}, "method": "Learned potentials made this structure. NEP89 quenched the two films, and PET-MAD relaxed them, and then, with every mass set to 25 u, melted the middle of the stack at 5000 K, held it at 3200 K for 4.5 ps, cooled it to 1400 K in 9 ps and then to 100 K, and relaxed it. r²SCAN in our DFT code at 500 eV (PAW, Γ point, dipole correction) then relaxed it for up to 12 steps, towards 0.12 eV/Å. Atoms tagged 0 stayed where the potentials put them, and those tagged 2 moved as one body. The undoped stacks' and crystalline oxides' values were calculated beforehand in our DFT code, with the same PAW files. A threshold shift is the vacuum step of a blank, which is the same stack with a layer of HfO₂, less this stack's. The learned potential is poor for open 4f shells, so it melted La in place of Pr, and only the DFT relaxation tells the two apart. There Pr is trivalent, with its 4f electrons held in the core, so their levels are left out of the gap. In trials with P alone, no chain of bonds joined the silica to the hafnia in 3 of 16 cells. The shift of such a cell is that of two separate faces with the oxide between them, and not of a bonded gate stack.", "check_against_measurements": "This method missed its check: for six elements, differences between mean shifts were 0.32 V off, where 0.25 was allowed and predicting no change gives 0.44. That supports a large change's direction, and not its size. The other quantities are unchecked. No measured shift was compared for P. No measured shift was compared for Pr.", "limits": "There is no silicon channel, gate metal or fixed charge, and the layer was put at the interface by hand. The potentials have no explicit long-range electrostatics. PET-MAD's energies favour large dipoles more than r²SCAN's do, so it probably exaggerates differences between layers. The slab's free faces can set its gap. The melt's height is fixed by an assumed volume for each oxide, which the added thickness mostly repeats.", "note": "This is one small glass. Its step scatters from glass to glass by 0.6 to 1.2 V, depending on the layer, so only the mean of many is a prediction. A state's shares are as our DFT code divides it among the atoms, and another division would give other shares.", "caution": "Some of these results are doubtful; see the notes after them.", "zero_of_the_shifts": "The blank only adds HfO₂ to HfO₂, which should shift nothing, yet its vacuum step lies 0.26 ± 0.05 V from that of the stack with no layer, for an unknown cause. So the zero of these shifts is unsure by about that much, and those from the blank were mostly more negative than the measured ones.", "threshold_shift_of_all_cells_V": {"mean": -0.484, "standard_error": 0.085, "cells": 127, "mean_from_the_stack_with_no_layer": -0.223}, "r2SCAN": {"vacuum_step_hafnia_less_silica_eV": -1.887, "slab_gap_eV": 3.502, "highest_filled_state_shares": {"O": 0.95, "Si": 0.01, "Hf": 0.01, "Pr": 0.04, "P": 0.0}, "lowest_empty_state_shares": {"O": 0.4, "Si": 0.0, "Hf": 0.6, "Pr": 0.0, "P": 0.0}, "threshold_shift_V": 0.057, "largest_force_left_eV_per_angstrom": 0.094, "dopants": {"P": {"effective_coordination_number": 3.9, "oxygen_bond_angstrom": 1.54, "share_of_its_oxygens_on_Si": 0.0, "share_of_its_oxygens_on_Hf": 0.38}, "Pr": {"effective_coordination_number": 5.37, "oxygen_bond_angstrom": 2.413, "share_of_its_oxygens_on_Si": 0.48, "share_of_its_oxygens_on_Hf": 0.26}}, "Si_O_Si_bridges": 43, "oxygens_on_one_Si": 10, "O_O_bonds": 0}, "structure_from_the_learned_potentials": {"cell_angstrom": [10.5, 10.5, 30.0], "elements": "O O Si O O Si O O O O Si Si O Si O O Si Si Si O Si O O O Si Si O O O O Si Si O O O O Si O O O O O Si O Si Si O Si O O O O Si O O O O O O O O Si O Si Si Si O O Si O O O O O Hf O O O O O O Hf Hf Hf Hf O Hf Hf O O O O O O O Hf O Hf O O O O O O Hf O Hf Hf O O Hf O Hf O O O O O Hf Hf Hf O O Hf O O O Hf O O O Hf Hf O O Hf O O O O Hf Hf O O O Pr Pr O O O O P O O Pr O Pr O P O O O Pr O O Pr", "tags": "1001110011011110011100101001010001101000000101000011000101100111111101012112212121111221111122222121122112221122212211111111222211122122121122221111111111111111111111", "positions_angstrom": [[9.39, 4.412, 12.324], [4.109, 6.675, 7.601], [1.584, 4.051, 8.124], [8.998, 0.363, 14.284], [7.466, 5.635, 11.126], [9.6, 3.126, 11.337], [2.352, 7.379, 5.848], [8.678, 5.124, 7.741], [3.017, 2.17, 10.117], [8.935, 3.36, 9.872], [1.629, 8.667, 6.568], [8.603, 5.887, 12.253], [0.181, 8.237, 13.552], [2.057, 8.712, 9.771], [5.304, 8.897, 11.532], [1.655, 8.47, 8.195], [7.398, 9.168, 8.657], [10.254, 8.382, 11.986], [6.185, 10.166, 11.115], [0.695, 2.768, 11.374], [3.836, 0.393, 6.426], [2.869, 3.189, 7.656], [3.534, 7.779, 13.074], [0.127, 3.354, 7.96], [4.185, 7.725, 11.615], [7.943, 5.652, 6.377], [7.91, 9.407, 5.557], [0.83, 8.619, 10.804], [6.96, 10.434, 7.737], [3.201, 7.698, 10.312], [5.672, 6.67, 8.021], [6.789, 10.482, 6.116], [5.194, 10.15, 5.876], [2.674, 10.18, 9.999], [9.297, 9.69, 11.952], [5.534, 3.272, 6.782], [8.54, 0.38, 12.745], [0.074, 8.82, 6.08], [6.182, 8.06, 8.716], [6.534, 6.389, 6.69], [7.602, 4.289, 5.505], [2.514, 9.981, 6.174], [3.943, 3.288, 6.427], [5.202, 0.663, 10.305], [9.007, 8.393, 6.283], [1.891, 1.354, 17.0], [3.984, 0.674, 8.031], [2.973, 6.073, 6.595], [8.116, 2.613, 7.408], [3.692, 1.853, 5.672], [8.992, 1.879, 12.182], [1.743, 4.404, 9.687], [9.042, 3.619, 8.256], [3.614, 4.779, 5.773], [7.008, 1.477, 5.472], [5.016, 6.328, 11.467], [8.846, 6.849, 5.73], [2.994, 4.063, 11.938], [8.149, 6.398, 13.699], [8.65, 8.45, 7.881], [5.913, 5.393, 8.989], [3.742, 0.819, 9.624], [4.83, 4.176, 13.844], [4.477, 3.509, 12.393], [2.13, 3.321, 10.816], [5.976, 5.307, 10.645], [7.44, 9.73, 10.145], [5.537, 3.846, 11.185], [7.038, 2.917, 6.242], [6.942, 0.286, 12.409], [1.665, 5.462, 7.346], [2.033, 0.476, 15.66], [0.469, 5.928, 24.522], [1.45, 2.259, 20.484], [2.543, 4.17, 20.463], [8.109, 7.67, 22.513], [5.388, 0.674, 22.708], [8.945, 3.828, 15.994], [8.153, 2.418, 24.467], [4.009, 9.421, 20.882], [0.463, 2.429, 24.527], [5.28, 9.538, 19.097], [2.754, 7.644, 20.356], [0.112, 6.021, 19.208], [5.099, 5.715, 18.806], [0.462, 9.431, 24.528], [6.861, 4.169, 24.095], [8.055, 7.703, 20.472], [9.235, 9.448, 20.889], [5.616, 0.312, 15.662], [6.777, 9.268, 20.371], [1.081, 4.206, 18.944], [8.109, 4.167, 22.509], [8.153, 9.415, 24.473], [5.388, 4.174, 22.705], [1.611, 7.68, 24.099], [0.138, 0.676, 22.711], [2.628, 0.554, 20.403], [2.859, 7.686, 22.512], [9.421, 0.586, 18.912], [7.95, 6.05, 16.768], [8.109, 0.666, 22.515], [5.388, 7.677, 22.707], [9.203, 2.576, 20.615], [5.253, 2.378, 19.322], [0.136, 7.679, 22.712], [4.273, 2.425, 22.994], [6.859, 7.67, 24.098], [4.245, 8.701, 15.828], [3.963, 2.424, 20.888], [1.609, 0.679, 24.102], [8.158, 5.914, 24.468], [9.524, 2.424, 22.996], [6.794, 6.155, 20.028], [5.712, 2.422, 24.522], [2.904, 9.431, 24.472], [3.809, 4.12, 18.924], [0.509, 2.294, 17.007], [7.754, 4.214, 20.305], [0.123, 9.283, 18.674], [0.054, 2.334, 19.048], [1.5, 9.388, 20.341], [4.306, 7.696, 18.976], [7.958, 0.657, 20.354], [2.86, 4.177, 22.509], [2.909, 5.929, 24.463], [2.907, 2.432, 24.47], [9.526, 5.923, 22.996], [1.864, 3.237, 14.824], [6.706, 2.476, 20.761], [4.002, 5.858, 20.793], [9.522, 9.426, 22.999], [6.858, 0.669, 24.099], [6.523, 0.813, 18.914], [5.716, 5.923, 24.519], [4.276, 5.926, 22.99], [9.248, 5.846, 20.82], [0.138, 4.174, 22.711], [1.49, 5.966, 20.712], [1.425, 7.494, 18.707], [1.614, 4.177, 24.097], [4.272, 9.426, 22.997], [5.711, 9.422, 24.525], [2.859, 0.683, 22.515], [9.557, 6.99, 11.546], [10.333, 2.43, 14.651], [1.989, 8.525, 15.022], [2.606, 6.41, 15.325], [6.354, 4.008, 18.798], [8.998, 4.381, 18.513], [6.2, 9.022, 17.358], [5.644, 9.324, 15.928], [4.329, 1.935, 12.678], [4.714, 5.63, 16.898], [2.31, 4.646, 16.623], [0.053, 9.0, 16.736], [4.049, 1.914, 14.859], [10.401, 5.671, 17.015], [8.986, 4.974, 16.971], [6.54, 8.503, 14.969], [4.043, 0.622, 18.973], [1.486, 0.593, 18.443], [8.826, 8.018, 15.27], [9.307, 7.686, 18.91], [3.183, 2.314, 17.137], [4.894, 6.402, 14.673]]}, "structure_after_r2SCAN": {"cell_angstrom": [10.5, 10.5, 30.0], "elements": "O O Si O O Si O O O O Si Si O Si O O Si Si Si O Si O O O Si Si O O O O Si Si O O O O Si O O O O O Si O Si Si O Si O O O O Si O O O O O O O O Si O Si Si Si O O Si O O O O O Hf O O O O O O Hf Hf Hf Hf O Hf Hf O O O O O O O Hf O Hf O O O O O O Hf O Hf Hf O O Hf O Hf O O O O O Hf Hf Hf O O Hf O O O Hf O O O Hf Hf O O Hf O O O O Hf Hf O O O Pr Pr O O O O P O O Pr O Pr O P O O O Pr O O Pr", "tags": "1001110011011110011100101001010001101000000101000011000101100111111101012112212121111221111122222121122112221122212211111111222211122122121122221111111111111111111111", "positions_angstrom": [[9.482, 4.282, 12.275], [4.109, 6.675, 7.601], [1.584, 4.051, 8.124], [9.068, 0.186, 14.214], [7.5, 5.438, 11.09], [9.646, 3.002, 11.283], [2.352, 7.379, 5.848], [8.678, 5.124, 7.741], [3.03, 2.127, 10.05], [8.941, 3.275, 9.854], [1.629, 8.667, 6.568], [8.663, 5.73, 12.171], [0.186, 8.031, 13.482], [2.12, 8.649, 9.756], [5.355, 8.839, 11.488], [1.655, 8.47, 8.195], [7.398, 9.168, 8.657], [10.282, 8.222, 11.916], [6.217, 10.123, 11.088], [0.739, 2.641, 11.318], [3.836, 0.393, 6.426], [2.869, 3.189, 7.656], [3.565, 7.722, 12.989], [0.127, 3.354, 7.96], [4.25, 7.662, 11.551], [7.943, 5.652, 6.377], [7.91, 9.407, 5.557], [0.916, 8.485, 10.805], [6.96, 10.434, 7.737], [3.293, 7.625, 10.233], [5.672, 6.67, 8.021], [6.789, 10.482, 6.116], [5.194, 10.15, 5.876], [2.73, 10.113, 10.032], [9.334, 9.541, 11.887], [5.534, 3.272, 6.782], [8.59, 0.234, 12.686], [0.074, 8.82, 6.08], [6.182, 8.06, 8.716], [6.534, 6.389, 6.69], [7.602, 4.289, 5.505], [2.514, 9.981, 6.174], [3.943, 3.288, 6.427], [5.257, 0.602, 10.243], [9.007, 8.393, 6.283], [2.082, 0.984, 16.72], [3.984, 0.674, 8.031], [2.973, 6.073, 6.595], [8.116, 2.613, 7.408], [3.692, 1.853, 5.672], [9.069, 1.733, 12.13], [1.749, 4.38, 9.695], [9.042, 3.619, 8.256], [3.614, 4.779, 5.773], [7.008, 1.477, 5.472], [5.091, 6.25, 11.507], [8.846, 6.849, 5.73], [3.028, 3.967, 11.919], [8.206, 6.208, 13.615], [8.65, 8.45, 7.881], [5.913, 5.393, 8.989], [3.772, 0.768, 9.622], [4.944, 3.851, 13.754], [4.495, 3.307, 12.282], [2.155, 3.26, 10.779], [5.992, 5.21, 10.62], [7.492, 9.714, 10.141], [5.509, 3.737, 11.067], [7.038, 2.917, 6.242], [6.982, 0.207, 12.4], [1.665, 5.462, 7.346], [2.274, 0.092, 15.401], [0.659, 5.515, 24.219], [1.653, 1.843, 20.215], [2.744, 3.761, 20.164], [8.299, 7.256, 22.21], [5.579, 0.261, 22.405], [9.074, 3.55, 15.71], [8.344, 2.005, 24.164], [4.228, 9.016, 20.581], [0.654, 2.015, 24.224], [5.495, 9.122, 18.767], [2.973, 7.238, 20.05], [0.326, 5.625, 18.932], [5.314, 5.307, 18.498], [0.652, 9.018, 24.225], [7.052, 3.756, 23.792], [8.252, 7.282, 20.172], [9.441, 9.036, 20.592], [5.723, -0.028, 15.477], [6.988, 8.852, 20.038], [1.279, 3.794, 18.667], [8.3, 3.754, 22.206], [8.344, 9.001, 24.17], [5.579, 3.761, 22.402], [1.801, 7.266, 23.796], [0.329, 0.263, 22.408], [2.848, 0.149, 20.095], [3.049, 7.272, 22.209], [9.619, 0.184, 18.639], [8.202, 5.8, 16.558], [8.299, 0.253, 22.212], [5.579, 7.264, 22.404], [9.4, 2.183, 20.314], [5.453, 1.968, 19.0], [0.327, 7.266, 22.409], [4.464, 2.012, 22.691], [7.05, 7.256, 23.794], [4.362, 8.36, 15.772], [4.171, 2.01, 20.578], [1.799, 0.266, 23.799], [8.349, 5.5, 24.165], [9.715, 2.01, 22.693], [7.005, 5.741, 19.734], [5.903, 2.009, 24.219], [3.095, 9.017, 24.169], [4.007, 3.74, 18.633], [0.675, 1.888, 16.731], [7.95, 3.811, 19.997], [0.316, 8.892, 18.443], [0.269, 1.924, 18.775], [1.718, 8.987, 20.069], [4.537, 7.287, 18.688], [8.148, 0.25, 20.043], [3.05, 3.764, 22.206], [3.1, 5.516, 24.16], [3.097, 2.019, 24.167], [9.717, 5.51, 22.692], [2.078, 2.861, 14.629], [6.899, 2.067, 20.451], [4.21, 5.455, 20.509], [9.713, 9.013, 22.696], [7.048, 0.256, 23.796], [6.732, 0.41, 18.606], [5.906, 5.51, 24.216], [4.467, 5.513, 22.687], [9.452, 5.439, 20.54], [0.329, 3.761, 22.408], [1.701, 5.56, 20.428], [1.645, 7.096, 18.431], [1.804, 3.763, 23.794], [4.462, 9.013, 22.694], [5.902, 9.009, 24.222], [3.05, 0.27, 22.212], [9.565, 6.857, 11.428], [10.455, 2.193, 14.426], [2.086, 8.182, 14.873], [2.767, 6.059, 15.08], [6.56, 3.594, 18.489], [9.187, 4.053, 18.222], [6.504, 8.642, 17.037], [5.757, 8.977, 15.691], [4.314, 1.726, 12.434], [4.902, 5.253, 16.618], [2.523, 4.271, 16.382], [0.222, 8.635, 16.516], [4.201, 1.545, 14.626], [10.644, 5.281, 16.741], [9.193, 4.677, 16.7], [6.551, 8.204, 14.617], [4.257, 0.197, 18.662], [1.694, 0.21, 18.166], [8.852, 7.836, 15.125], [9.527, 7.283, 18.645], [3.37, 1.944, 16.9], [4.968, 6.135, 14.413]]}, "notes_on_the_results": {"known_limit": "Where our DFT code holds a lanthanide's 4f shell in the core, it uses pslibrary's PAW files with an added f projector. That projector was set by agreement with VASP, so a repeat in VASP isn't wholly independent. "}, "run_times": ["melt and quench of 2 cells with the learned potential PET-MAD, 64 runs (166 atoms): 2,110 to 5,185 s each on 4 vCPUs (AMD EPYC, Intel Xeon).", "r²SCAN relaxation in our DFT code, 127 runs (166 atoms): 153 to 1,042 s each on 16 vCPUs (AMD EPYC, Intel Xeon).", "HSE06 single point in our DFT code, 4 runs (166 atoms): 473 to 722 s each on 16 vCPUs (AMD EPYC)."]}